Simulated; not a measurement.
{"step": "H in the O vacancy + H on a nearby anion → the vacancy + H₂, in a cell of charge +2", "site": "a vacancy of O", "place": "0.3 Å into the amorphous HfO₂ from interface 1, amorphous HfO₂ under amorphous SiO₂", "stack": "amorphous HfO₂ on amorphous SiO₂", "series": ["the reactions of one O vacancy (at O71, a vacancy of O) in a stack of amorphous HfO₂ on amorphous SiO₂, by the reagent", "the step H in the O vacancy + H on a nearby anion → the vacancy + H₂, in a cell of charge +2, at the O vacancy of amorphous SiO₂ in a stack of amorphous HfO₂ on amorphous SiO₂, by its depth at interface 1, amorphous HfO₂ under amorphous SiO₂", "H in the O vacancy + H on a nearby anion → the vacancy + H₂, in a cell of charge +2, at the vacancy that O71 leaves in a stack of amorphous HfO₂ on amorphous SiO₂, and in stacks of the same bonding, by the share of Zr among Hf and Zr"], "model": "The clean cell has 225 atoms and is 11.0 × 11.0 Å in the plane. It repeats 12 Å of amorphous HfO₂ and 12 Å of amorphous SiO₂, with no vacuum. The periodic stack has 12 Å of amorphous HfO₂ and 12 Å of amorphous SiO₂, with two abrupt interfaces and no hydrogen. Both glasses were melted and quenched together, with walls to keep their cations from mixing, on the learned potential NEP89, and then annealed on the learned potential PET-MAD, while a restraint kept the layers from polarising along the normal. This one was chosen from 12 that r²SCAN relaxed, by their energies, gaps, built-in fields and odd coordinations. r²SCAN aged it by keeping whichever of 441 local disturbances lowered it, and relaxed its atoms and its period at a fixed area. It is one model of many possible local structures.", "method": "Plane-wave PAW DFT in our DFT code, with waves that fade out about a cutoff of 510 eV and end at 561, the one k-point (¼, ¼, ¼) and 0.01 eV of Gaussian smearing. A model of springs sketched routes for this step, with its possible partners and the sides from which they meet. A learned potential followed those, and proposed 4 routes. The meta-GGA r²SCAN took a single point at each one's top, and relaxed the ends of each, with all atoms free in a fixed lattice. It ran a climbing-image nudged elastic band of five inner images on 1 of them. The screened hybrid HSE06 then relaxed that route's ends and band again. The values in the double range-separated hybrid HISS are single points on HSE06's structures. A charge's periodic images are removed by this study's own solution of Komsa and Pasquarello's model for layered dielectrics. A band edge is the bulk's in the same functional, lined up by the potential in its layer. Every functional's start, top and end were solved with a search for lower electronic states. This is one step at one site of one model, and another mechanism can be lower. The energies have no vibrations, tunnelling or temperature.", "known_errors": "Against 10 measured activation energies of H₂'s reaction with dangling bonds and of the H's loss, with zero-point terms, HSE06 was 0.35 eV off on average (16% of their size). That missed our marks, but beat predicting no change between like cases. The others' mean misses were: HISS 0.36 eV (17%), r²SCAN 0.39 eV (18%). At the Si and Ge of a channel, its barriers counted from H₂ in the gas were on average 0.33 eV too low (21%), and its energies to free an H atom 0.48 eV too high (18%). Some of the measured barriers count from H₂ dissolved in the oxide, which could move that first error by 0.1 eV (6%) either way. Those are all in Si, SiGe, SiC or SiO₂, and no other material's, passivant's or step's energy was checked. In 162 cases drawn at random, a wider search from another seed found a top over 0.1 eV lower in r²SCAN for 11, by up to 1.05 eV (65% of its barrier). In 124 cases, VASP's r²SCAN barrier on the same structures differed by 0.01 eV on average (0.9%).", "notes": ["In HSE06 and r²SCAN an atom over 5 Å away moves by over 0.4 Å between the ends, so the energies may include a change in the stack itself.", "The two paths differ in whether Hf14–O171 changes, so some of the functionals' spread may come from that."], "conventions": "The reaction energy is the end's less the start's. Each is this route's own local minimum, with the reactants or the products side by side, and their lowest form can lie well under it. Atoms keep their numbers in the clean stack, but for added ones and the site's own H, which follow those, and z runs across the layers. Each near atom is given in one periodic image, so a bond may cross the cell's edge. An IAO charge is an atom's charge in our DFT code's intrinsic atomic orbitals. This thin cell's gap is wider than the bulk's, so it can hold a carrier on atoms that it would leave in a thick layer.", "bonds_in_HSE06": {"broken": ["Hf11–O69", "Hf14–O171", "Hf19–H226", "Hf20–O50", "Si131–H226", "O209–H227"], "formed": ["Hf14–O50", "Si131–O209", "H226–H227"]}, "barrier_eV": {"HSE06": 2.03, "HISS": 2.19, "r²SCAN": 2.0}, "reverse_barrier_eV": {"HSE06": 1.65, "HISS": 1.72, "r²SCAN": 1.64}, "reaction_energy_eV": {"HSE06": 0.39, "HISS": 0.48, "r²SCAN": 0.37}, "agreement_of_the_functionals": {"spread_of_the_barrier": "0.19 eV, or 9% of HSE06's barrier", "all_give_the_reaction_energy_one_sign": true}, "paths": {"HSE06": {"distance_along_it_angstrom": [0.0, 1.74, 3.64, 5.25, 7.05, 8.71, 10.42], "uncorrected_energy_eV": [0.0, 0.17, 0.19, 0.69, 2.05, 1.0, 0.44], "lengths_angstrom": {"Hf11–O69": [2.8, 2.78, 2.69, 2.74, 2.74, 2.76, 3.17], "Hf14–O50": [2.87, 2.95, 3.01, 2.95, 2.97, 2.93, 2.25], "Hf14–O171": [2.82, 2.77, 2.7, 2.68, 2.64, 2.72, 3.17], "Hf19–H226": [2.25, 2.25, 2.31, 2.81, 3.16, 3.26, 3.06], "Hf20–O50": [2.35, 2.33, 2.32, 2.33, 2.31, 2.34, 3.03], "Si131–O209": [3.26, 3.17, 3.05, 2.94, 2.81, 1.82, 1.71], "Si131–H226": [1.5, 1.5, 1.49, 1.48, 1.69, 2.29, 2.61], "O209–H227": [1.0, 0.97, 1.05, 0.99, 1.49, 2.08, 2.46], "H226–H227": [3.72, 3.54, 2.85, 2.25, 0.85, 0.75, 0.75]}}, "r²SCAN": {"distance_along_it_angstrom": [0.0, 1.56, 2.99, 4.51, 5.93, 7.71, 9.38], "uncorrected_energy_eV": [0.0, 0.26, 0.28, 1.03, 2.01, 0.86, 0.42], "lengths_angstrom": {"Hf11–O69": [2.74, 2.73, 2.65, 2.68, 2.67, 2.68, 3.14], "Hf14–O50": [2.83, 2.89, 2.95, 2.93, 2.94, 2.89, 2.25], "Hf19–H226": [2.25, 2.27, 2.35, 2.88, 3.12, 3.2, 3.0], "Hf20–O50": [2.36, 2.35, 2.34, 2.33, 2.31, 2.34, 3.01], "Si131–O209": [3.26, 3.12, 3.07, 2.91, 2.83, 1.8, 1.72], "Si131–H226": [1.5, 1.5, 1.49, 1.48, 1.7, 2.39, 2.62], "O209–H227": [1.0, 0.97, 1.03, 0.98, 1.51, 2.16, 2.44], "H226–H227": [3.72, 3.33, 2.84, 1.95, 0.85, 0.74, 0.75]}}}, "hydrogen's_vibrations_in_r²SCAN": {"moving_atoms_with_all_others_held": ["H226", "H227"], "harmonic_modes_per_cm": {"start": [754, 819, 981, 1261, 2113, 2935], "top": ["293i", 567, 987, 1200, 1511, 2844], "end": [207, 357, 467, 574, 667, 4349]}, "zero_point_energy_to_add_eV": {"barrier": {"H": -0.109, "D": -0.077}, "reverse_barrier": {"H": 0.03, "D": 0.021}, "reaction_energy": {"H": -0.139, "D": -0.098}}}, "rates": {"about": "Estimates as (kT/h) exp(−barrier/kT), with any zero-point term above, and with no entropy or tunnelling. They are for atoms that already lie as at that end, so the supply of a reactant isn't in them. A barrier under 0.15 eV has none, nor has a path with no top between its ends, or an end that is held or that lies over a dip. The isotope ratio is from the harmonic partition functions of the modes above. An error of 0.1 eV is a factor of 18 at 125 °C, and of 6 at 400 °C.", "forward at 125 °C": {"log10_per_second": {"HSE06": -11.4, "HISS": -13.4, "r²SCAN": -11.0}, "spread_in_decades": 2.4, "rate_over_that_with_D_for_every_moving_H": 2.6}, "forward at 400 °C": {"log10_per_second": {"HSE06": -1.2, "HISS": -2.4, "r²SCAN": -1.0}, "spread_in_decades": 1.4, "rate_over_that_with_D_for_every_moving_H": 1.9}, "reverse at 125 °C": {"log10_per_second": {"HSE06": -8.3, "HISS": -9.2, "r²SCAN": -8.2}, "spread_in_decades": 1.0, "rate_over_that_with_D_for_every_moving_H": 1.4}, "reverse at 400 °C": {"log10_per_second": {"HSE06": 0.6, "HISS": 0.0, "r²SCAN": 0.6}, "spread_in_decades": 0.6, "rate_over_that_with_D_for_every_moving_H": 1.6}}, "electrons_in_HSE06": {"gap of amorphous HfO₂, eV": 5.55, "start": {"iao_charges": {"H226": -0.23, "H227": 0.41, "Si131": 1.62, "Hf19": 1.53, "O209": -0.79}, "localised orbitals over the valence edge of amorphous HfO₂": [{"eV": 4.92, "spin": "both", "filling": 0.0, "largest_shares": {"Hf19": 0.35, "Hf14": 0.09, "H226": 0.08, "O43": 0.06}}]}, "top": {"iao_charges": {"H226": 0.0, "H227": 0.16, "Si131": 1.74, "Hf19": 1.55, "O209": -0.85}, "localised orbitals over the valence edge of amorphous HfO₂": [{"eV": 5.24, "spin": "both", "filling": 0.0, "largest_shares": {"Hf19": 0.2, "Hf14": 0.12, "O43": 0.05, "O198": 0.05}}]}, "end": {"iao_charges": {"H226": 0.02, "H227": 0.01, "Si131": 1.79, "Hf19": 1.57, "O209": -0.88}}}, "ends_in_HSE06": {"start": [{"atom": "H226", "bonds_angstrom": {"Si131": 1.502, "Hf19": 2.254}, "bond_angles_degrees": [127.8]}, {"atom": "H227", "bonds_angstrom": {"O209": 0.998}}, {"atom": "Si131", "bonds_angstrom": {"H226": 1.502, "O61": 1.583, "O76": 1.611, "O83": 1.622}, "bond_angles_degrees": [104.7, 107.8, 108.2, 109.3, 111.8, 114.5]}, {"atom": "Hf19", "bonds_angstrom": {"O43": 1.917, "O100": 1.962, "O47": 2.048, "O209": 2.123, "O198": 2.165, "H226": 2.254}}, {"atom": "O209", "bonds_angstrom": {"H227": 0.998, "Si148": 1.689, "Hf19": 2.123}, "bond_angles_degrees": [110.7, 113.2, 136.1]}], "end": [{"atom": "H226", "bonds_angstrom": {"H227": 0.746}}, {"atom": "H227", "bonds_angstrom": {"H226": 0.746}}, {"atom": "Si131", "bonds_angstrom": {"O61": 1.589, "O83": 1.616, "O76": 1.637, "O209": 1.715}, "bond_angles_degrees": [88.4, 108.3, 109.8, 110.7, 117.6, 120.9]}, {"atom": "Hf19", "bonds_angstrom": {"O100": 1.939, "O43": 1.946, "O47": 2.061, "O198": 2.07, "O209": 2.145}}, {"atom": "O209", "bonds_angstrom": {"Si131": 1.715, "Si148": 1.758, "Hf19": 2.145}, "bond_angles_degrees": [87.0, 133.5, 134.6]}]}, "near_atoms_in_HSE06_angstrom": {"start": {"H227": [3.02, 1.5, -0.12], "H226": [-0.39, 0.06, -0.49], "O209": [2.06, 1.26, -0.02], "Si131": [-1.02, 0.56, 0.78], "Si148": [1.68, 1.02, 1.61], "O76": [0.1, 1.37, 1.6], "Hf19": [1.01, 1.16, -1.87], "O83": [-2.15, 1.61, 0.29], "O61": [-1.65, -0.66, 1.57], "O88": [0.18, -2.45, 1.59], "O48": [1.92, -0.47, 2.04], "O100": [0.2, -0.13, -3.1], "O177": [0.36, -2.9, -1.78], "O47": [-0.37, 2.67, -1.99], "Si122": [-1.03, -1.85, 2.51], "O198": [2.64, -0.24, -2.16], "O116": [2.64, 2.05, 2.33], "O193": [-2.49, 0.98, -2.83], "O91": [-2.54, -2.01, -2.52], "Hf8": [-1.72, -0.59, -3.81], "Si134": [-3.29, 2.07, 1.46], "Hf10": [-1.5, -3.73, -2.08], "O43": [2.0, 2.33, -3.02], "O95": [-4.07, 0.7, 1.68], "O196": [-2.38, 2.76, 2.59], "O164": [4.43, 2.15, 0.34], "Si129": [3.94, 2.83, 1.78], "O46": [5.0, -0.66, 0.31], "Hf14": [3.28, 0.83, -3.95], "Hf1": [0.63, 4.26, -2.98], "O206": [3.49, 4.29, 1.36], "O69": [-3.67, -0.82, -4.53], "Si153": [-5.26, 2.72, -0.49], "Hf20": [-4.35, -2.59, -3.46], "O50": [5.32, -0.79, -2.76], "O171": [4.3, 3.07, -5.32], "Hf11": [-2.86, -0.3, -7.16]}, "top, those over 0.1 Å from the start": {"H227": [0.0, 0.0, 0.0], "H226": [-0.75, -0.41, -0.03], "O209": [1.25, 0.82, 0.0], "Si131": [-1.24, 0.53, 1.29], "Si148": [1.5, 0.91, 1.62], "O76": [-0.04, 1.2, 2.09], "Hf19": [1.14, 1.26, -1.92], "O83": [-2.16, 1.53, 0.46], "O61": [-1.87, -0.74, 1.95], "O88": [0.12, -2.38, 1.64], "O48": [1.96, -0.48, 2.2], "O47": [-0.3, 2.74, -2.04], "Si122": [-1.07, -1.99, 2.69], "O198": [2.77, -0.09, -2.2], "O116": [2.45, 2.12, 1.96], "Si134": [-3.41, 2.1, 1.5], "O43": [2.11, 2.48, -3.1], "O95": [-4.16, 0.71, 1.75], "O196": [-2.49, 2.8, 2.64], "O164": [4.41, 2.11, 0.14], "Si129": [3.85, 2.78, 1.53], "O46": [5.04, -0.73, 0.37], "Hf14": [3.36, 0.94, -4.0], "O206": [3.58, 4.29, 1.18], "O69": [-3.59, -0.78, -4.57], "O50": [5.45, -0.75, -2.74]}, "end, those over 0.1 Å from the start": {"H227": [-1.03, -0.93, -0.79], "H226": [-1.62, -0.51, -0.97], "O209": [0.47, 0.7, 0.28], "Si131": [-0.96, 0.73, 1.23], "Si148": [1.35, 0.95, 1.78], "O76": [-0.07, 1.32, 2.47], "Hf19": [0.87, 1.07, -1.79], "O83": [-2.05, 1.65, 0.47], "O48": [2.0, -0.42, 2.15], "O100": [0.16, -0.07, -3.2], "O198": [2.46, -0.26, -1.94], "O116": [2.32, 2.17, 1.62], "O91": [-2.45, -2.11, -2.62], "Hf10": [-1.45, -3.81, -2.07], "O43": [2.01, 2.28, -2.8], "O196": [-2.45, 2.83, 2.68], "O164": [4.43, 2.15, 0.12], "Si129": [3.8, 2.8, 1.47], "Hf14": [3.34, 0.8, -3.69], "Hf1": [0.76, 4.2, -2.95], "O206": [3.65, 4.34, 1.19], "O69": [-3.79, -0.82, -4.34], "Hf20": [-4.27, -2.7, -3.52], "O50": [4.93, -0.42, -2.67], "O171": [4.44, 3.21, -5.42], "Hf11": [-2.85, -0.23, -7.3]}}, "other_routes_in_r²SCAN": ["Its start relaxed to quite another structure."], "run_times": ["r²SCAN relaxation in our DFT code (225 atoms): 109 s on 16 vCPUs (AMD EPYC).", "r²SCAN single point with a search for lower states in our DFT code, 4 runs (225 to 226 atoms): 203 to 921 s each on 16 vCPUs (AMD EPYC, Intel Xeon, Intel Xeon 6975P-C).", "sketches of the reaction's routes from a model of springs: 2 s on 2 vCPUs (AMD EPYC).", "searches for saddles and their ends with a learned potential, and not DFT (226 atoms): 82 s on one shared H100.", "r²SCAN single point in our DFT code, 4 runs (226 atoms): 56 to 76 s each on 16 vCPUs (AMD EPYC).", "r²SCAN relaxation of a reaction's end in our DFT code, 8 runs (226 atoms): 162 to 351 s each on 16 vCPUs (AMD EPYC, Intel Xeon 6975P-C, Intel Xeon Platinum 8488C).", "r²SCAN elastic band in our DFT code (226 atoms): 3,389 s on 16 vCPUs (AMD EPYC 9755).", "HSE06 relaxation in our DFT code (225 atoms): 633 s on 16 vCPUs (AMD EPYC).", "HSE06 single point with a search for lower states in our DFT code (225 atoms): 48 s on one H200.", "HSE06 relaxation of a reaction's end in our DFT code, 2 runs (226 atoms): 485 to 582 s each on 16 vCPUs (AMD EPYC 9R45, Intel Xeon 6975P-C).", "HSE06 elastic band in our DFT code (226 atoms): 3,724 s on 32 vCPUs (AMD EPYC).", "HSE06 single point with a search for lower states in our DFT code, 3 runs (226 atoms): 959 to 1,428 s each on 32 vCPUs (AMD EPYC, Intel Xeon).", "HISS single point with a search for lower states in our DFT code, 3 runs (226 atoms): 1,727 to 5,981 s each on 32 vCPUs (Intel Xeon).", "HISS single point with a search for lower states in our DFT code (225 atoms): 75 s on one H200.", "r²SCAN displacements of hydrogen in our DFT code, 3 runs (226 atoms): 416 to 586 s each on 16 vCPUs (AMD EPYC 9R45, Intel Xeon)."]}